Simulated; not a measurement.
{"formula": "As2P", "space_group": "C2/m", "property": "relaxed structure and formation energy", "method": {"name": "r²SCAN+rVV10", "program": "dft", "known_error": "On layered crystals in our tests, it missed measured formation enthalpies by 0.08 eV per atom and volumes by 1.9% on average. Its competing phases and elements may have used one too. Put on one zero, their energies agreed within 0.13 meV per atom in nine of ten, but about one magnetic run in fifty ended in another state."}, "notes": ["A learned potential took the relaxation's first steps, and DFT finished it. No distortion of lower symmetry was looked for, except any that an order of spins or orbitals brings, so the crystal may be unstable against one.", "The hull is built from a list of measured and predicted phases of these elements, in the same method. Most of those were relaxed by a learned potential and then loosely by DFT, which in a few left the potential's cell as it was.", "A label such as As1 counts that element's sites, in the structure's order.", "The formation energy is relative to grey As and black P (measured enthalpies usually start from red P or else from white P, which lies higher).", "The gap in r²SCAN+rVV10 is typically 20 to 30% too narrow, by our tests."], "values": {"formation_energy_eV_per_atom": 0.068, "energy_above_hull_meV_per_atom": 68, "cohesive_energy_eV_per_atom": 3.16, "band_gap_eV": 1.14, "gap_is_direct": false, "least_direct_gap_eV": 1.22, "density_g_per_cm3": 3.9, "volume_Å3_per_atom": 25.68, "magnetic_order": "none", "dimensions_of_bonding": 2, "is_polar": false, "nearest_neighbours_Å": {"As–P": 2.36}, "neighbours": {"As1": "2 P at 2.36 Å and 1 As at 2.48 Å", "As2": "1 P at 2.36 Å and 2 As at 2.47 Å", "P": "3 As at 2.36 Å"}, "lowest_mixture_of_other_formulas": [{"formula": "As", "share_of_atoms": 0.667}, {"formula": "P", "share_of_atoms": 0.333}], "energy_above_that_mixture_meV_per_atom": 68}, "structure": {"cell": {"a": 13.554, "b": 3.495, "c": 7.327, "beta": 117.38}, "sites": [["As", "4i", 0.0669, 0, 0.4279], ["As", "4i", 0.3224, 0, 0.0627], ["P", "4i", 0.3149, 0, 0.3777]], "relaxed_in": "r²SCAN+rVV10", "before_relaxation": {"source": "a calculated one from the Alexandria database", "space_group": "C2/m", "cell": {"a": 13.955, "b": 3.542, "c": 7.939, "beta": 121.06}, "sites": [["As", "4i", 0.0687, 0, 0.4416], ["As", "4i", 0.3236, 0, 0.0744], ["P", "4i", 0.3104, 0, 0.3619]]}}, "notes_on_the_results": {"notes": ["The strongest bonds, judged by their lengths, form layers, and the shortest contact between those is P–P at 3.50 Å.", "Another structure of this formula, one from Alexandria in space group Cm, lies 26 meV per atom below the crystal. That structure has a formation energy of 0.042 eV per atom and 22.9 Å³ per atom, and is listed with 6 atoms in its primitive cell. On its own mesh of k-points, that structure's gap is 0.5 eV in r²SCAN+rVV10 (a full calculation, which looks between those k-points, may find it up to 1 eV narrower, or closed).", "No moments survive from a start with parallel spins.", "The band gap is indirect, from Γ to the zone-boundary point k = (1, 0, −0.5). The least direct gap lies at the zone-boundary point k = (0, 0, 0.5). Here k is in the reciprocal axes of the conventional cell."]}, "run_times": {"relaxation_and_ground_state": ["The learned potential PET-MAD, first guess at the structure, which DFT may not use (6 atoms): 16 s on 4 vCPUs (AMD EPYC).", "r²SCAN+rVV10 single point (6 atoms, 60 k-points, spin-polarised): 8 s on 4 vCPUs (AMD EPYC).", "r²SCAN+rVV10 relaxation (6 atoms, 60 k-points, 9 steps): 17 s on 4 vCPUs (AMD EPYC).", "r²SCAN+rVV10 relaxation (6 atoms, 240 k-points, 7 steps): 12 s on 16 vCPUs (AMD EPYC).", "r²SCAN+rVV10 single point with band energies, 4 runs (6 atoms, 64 k-points): from 5 s (bands at 31 k-points) to 16 s (bands at 113 k-points) on 4 vCPUs (AMD EPYC), summing to 35 s.", "Together these used 8.3 vCPU-minutes."]}}